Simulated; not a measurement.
{"formula": "Fe2TiO4", "space_group": "Imma", "property": "the elastic constants, and the bulk, shear and Young's moduli", "method": {"name": "small strains, starting from the crystal as relaxed in rVV10", "program": "VASP 6.6.1", "run_in": "rVV10", "as_run": ["VASP strained the relaxed crystal, in rVV10."], "in_general": "The cell is strained slightly along each independent direction, its atoms are relaxed, and the elastic constants are read from the stresses, in the ground state's own method and magnetic order. The moduli are Hill's means for a dense polycrystal at 0 K. They say how a perfect crystal gives at first, and nothing of when it yields or breaks. Our DFT code, VASP or ABINIT gives the forces and stresses, and our own scripts fit the constants to them. Outside our DFT code they also relax the atoms, and they correct VASP's stress for its cutoff.", "caveats": ["The ground state's runs didn't search the filling of the open d or f shell, so a state of lower energy, perhaps with a gap, may have been missed.", "The real crystal is a cubic inverse spinel, with Ti and Fe mixed on the octahedral sites. This is an ordered model of it, in Imma, whose a and b axes lie at 45° to the cube's."]}, "notes": ["VASP strained the relaxed crystal, in rVV10."], "caution": "Some of these results are doubtful; see the notes after them.", "structure": {"cell": {"a": 5.887, "b": 6.044, "c": 8.604}, "sites": [["Fe", "4c", 0.25, 0.25, 0.25], ["Fe", "4e", 0, 0.25, 0.6357], ["Ti", "4a", 0, 0, 0], ["O", "8h", 0, 0.0084, 0.2337], ["O", "8i", 0.2324, 0.25, 0.0031]], "relaxed_in": "rVV10", "starting_structure": "a guess, made by putting its elements into the structure of NiFe2O4 from the Materials Project"}, "values": {"bulk_modulus_in_GPa": null, "shear_modulus_in_GPa": null, "Young's_modulus_in_GPa": null}, "notes_on_the_results": {"notes": ["Stiffness: no reliable result. A strained cell lies 1.0 meV per atom lower than it would if its stress were linear in the strain, so the stresses give no reliable elastic constants. That can happen where a strain lets an open shell's orbitals or spins settle into another state, or where the crystal is near an instability.", "A linear fit to the stresses all the same gives, in GPa, C₁₁ = 198, C₁₂ = 116, C₁₃ = 129, C₂₂ = 276, C₂₃ = 132, C₃₃ = 210, C₄₄ = 33.9, C₅₅ = 47.3, C₆₆ = 23.6 (atoms relaxed under strains of about 2%, x along a and y in the plane of a and b). Hill's mean of those gives a bulk modulus of 158 GPa and a shear modulus of 39.2 GPa. These numbers may be far off, and don't count as results."]}, "run_times": {"this_calculation": ["The learned potential PET-OMat, finite-difference Hessian to precondition DFT's relaxation, 7 runs (14 atoms): 10 to 12 s each on 4 vCPUs (AMD EPYC), summing to 76 s.", "VASP, rVV10 relaxation in a fixed cell for the elastic constants, 7 runs (14 atoms, 10×10×10 k-mesh, spin-polarised): from 46 min (3 steps) to 7.2 h (4 steps) on 16 vCPUs, summing to 21 h.", "Together these used 334 vCPU-hours."]}}